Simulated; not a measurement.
{"molecule": "BiMe3", "what": "The cross section and rate for the ionisation of trimethylbismuth by electrons, with its polarisability, in the gas", "formula": "C3H9Bi", "ligands": {"Me": "methyl"}, "about": "Each species is calculated as one molecule in vacuum, in its lowest form found. Molecules are chosen to fill series, and some have never been made.", "series": ["The ions of MMe3, in the gas", "The ions of BiX3, in the gas", "The ions of BiMeₙ, in the gas"], "method": {"structure": "The lowest form found of the neutral, a singlet, from starts that the learned potential OrbMol-v2 proposed. It was relaxed in ωB97X-D3(BJ), in PySCF.", "cross_section": "The binary-encounter-Bethe (BEB) model of Kim and Rudd (Phys. Rev. A 50, 3954), a formula with no fitted constant, on the binding and kinetic energies of Hartree–Fock orbitals from PySCF 2.15.1. Those are in def2-TZVP. The level with the largest share (94%) of the orbital that ωB97X-D3(BJ)'s ion lacks is moved to ωB97M-V's vertical ionisation energy, as is any that lies above that, and the others keep Hartree–Fock's energies, which are often too deep. The rates depend strongly on those levels, so they're rougher than the peak. It's the total over all the ions that a collision gives, but leaves out excitation followed by autoionisation. Orbitals of like energies are listed together. Atoms beyond Ne have that basis uncontracted, and SBKJC core potentials, after Huo and Kim (Chem. Phys. Lett. 319, 576). Ionisation from those cores is left out.", "on_G₀W₀'s_levels": "The same sum, on ωB97X-D3(BJ)'s orbitals in that basis, with their binding energies from PySCF's G₀W₀ (density-fitted, by analytic continuation), and with no level moved. Each estimates a band of the photoelectron spectrum, without spin–orbit coupling, though beyond about 20 eV a real band often breaks up into satellites. Levels that DFT puts deeper than 40 eV only keep DFT's energies, and are marked so. A level's make-up is Löwdin's, in the free atoms' orbitals.", "dipole_and_polarisability": "ωB97M-V without its VV10 term, in PySCF, with all electrons in x2c-TZVPPall and diffuse functions. The polarisability is the electronic part alone, from the dipole in small static fields."}, "checks_against_measurements": ["On 13 measured peak cross sections of main-group molecules (etchants, CO2 and halides of Si, Ga, Ge and Sn), BEB on Hartree–Fock's levels is off by a mean of 1.54 Å² (20.6%), and it misses the limits that were set beforehand (20% in values, 50% in their differences, and 85% of those with the right sign). Its mean signed error is -9.8%, and its largest is 3.71 Å². Its differences between related molecules are 38% off, and 10 of the 11 that are clearly not zero have the right sign. On those 13, BEB on G₀W₀'s levels is off by 22.7%, and misses the limits too. On 7 more (alcohols, oxides of nitrogen and C2H2), which are too few to judge, the two are off by 12.5% and 20.6%, or 16.1% and 19.5% with a rough value for SiMe4.", "The rates, and the cross sections away from the peak, aren't checked.", "On 240 measured photoelectron bands up to 20 eV, of 50 small closed-shell molecules with no metal (matched in order), G₀W₀ is off by a mean of 0.24 eV (1.6%) and at most 1.0 eV, which passes the limit of 3% that was set beforehand. On 58 measured first bands of closed shells, many with heavy atoms, G₀W₀ is off by a mean of 0.15 eV (1.3%) and at most 0.5 eV, which passes the limit of 3% that was set beforehand. Radicals' aren't checked.", "On 16 measured polarisabilities (of hydrides, halides, three metallocenes and OsO4), ωB97M-V is off by a mean of 0.31 Å³ (3.6%), which passes the limit of 6% that was set beforehand, as do its trends. It had no case like this one, so this counts as unchecked."], "vertical_ionisation_energy_eV": {"ωB97M-V": 8.36, "PBE0-D3(BJ)": 8.3, "r²SCAN-D4": 8.26, "B2GP-PLYP-D3(BJ)": 8.35, "CCSD(T)": 8.39}, "Hartree–Fock_orbitals_[binding_eV,kinetic_eV,electrons]": [[8.7, 17.9, 2, "moved to the ionisation energy"], [10.5, 24.2, 4], [14.6, 26.2, 6], [15.0, 24.5, 4], [15.4, 23.4, 2], [18.8, 16.3, 2], [24.7, 33.0, 4], [26.0, 27.1, 2], [305.1, 436.0, 6]], "BEB_cross_section_Å²": {"10 eV": 0.47, "12 eV": 1.43, "15 eV": 2.94, "20 eV": 6.29, "30 eV": 10.7, "50 eV": 13.8, "70 eV": 14.1, "100 eV": 13.3, "200 eV": 10.1, "500 eV": 5.71, "1000 eV": 3.41}, "its_peak": {"eV": 64, "Å²": 14.1}, "BEB_rate_coefficient_for_Maxwellian_electrons_m³_per_s": {"kT = 2 eV": {"value": 7e-16, "with_the_methods'_highest_and_lowest_ionisation_energies": [6.9e-16, 7.4e-16]}, "kT = 3 eV": {"value": 4.5e-15, "with_the_methods'_highest_and_lowest_ionisation_energies": [4.5e-15, 4.6e-15]}, "kT = 5 eV": {"value": 2.4e-14, "with_the_methods'_highest_and_lowest_ionisation_energies": [2.4e-14, 2.5e-14]}, "kT = 10 eV": {"value": 1.1e-13, "with_the_methods'_highest_and_lowest_ionisation_energies": [1.1e-13, 1.1e-13]}}, "on_G₀W₀'s_levels": {"G₀W₀_levels_[binding_eV,kinetic_eV,electrons,make-up]": [[8.7, 19.3, 2, "50% Bi 6p, 27% C 2p"], [10.0, 25.0, 4, "65% C 2p, 24% Bi 6p"], [13.7, 26.7, 6, "59% C 2p, 38% H 1s"], [14.2, 24.3, 6, "59% C 2p, 36% H 1s"], [17.3, 18.3, 2, "48% Bi 6s, 31% C 2p"], [21.7, 33.8, 4, "53% C 2s, 40% H 1s"], [22.8, 25.6, 2, "45% C 2s, 30% H 1s"], [279.2, 435.6, 6, "99% C 1s", "DFT's"]], "BEB_cross_section_Å²": {"10 eV": 0.338, "12 eV": 1.42, "15 eV": 3.3, "20 eV": 7.01, "30 eV": 11.8, "50 eV": 15.1, "70 eV": 15.3, "100 eV": 14.4, "200 eV": 10.9, "500 eV": 6.13, "1000 eV": 3.65}, "its_peak": {"eV": 63, "Å²": 15.4}, "BEB_rate_coefficient_for_Maxwellian_electrons_m³_per_s": {"kT = 2 eV": 6.9e-16, "kT = 3 eV": 4.7e-15, "kT = 5 eV": 2.7e-14, "kT = 10 eV": 1.2e-13}, "agreement": "Its first level, at 8.66 eV, is 2% above ωB97M-V's vertical ionisation energy without its spin–orbit shift. Its peak is 9% above that on Hartree–Fock's levels, and its rate at kT = 3 eV is 5% above theirs."}, "in_ωB97M-V": {"dipole_moment_D": 0.23, "mean_polarisability_Å³": 13.6}, "atoms_in_ωB97X-D3(BJ)_Å": "Bi 0.000 0.000 0.000; C -1.312 -0.934 1.542; H -0.725 -1.139 2.449; H -1.729 -1.877 1.159; H -2.140 -0.254 1.792; C 0.884 1.447 1.449; H 0.149 2.228 1.693; H 1.774 1.920 1.010; H 1.170 0.917 2.368; C 1.631 -1.490 0.304; H 1.815 -1.619 1.380; H 1.342 -2.457 -0.133; H 2.553 -1.141 -0.184", "run_times": ["ωB97X-D3(BJ) relaxations of a neutral species, with its vibrations, and its single points in four functionals and with spin–orbit coupling, and its ions at that structure, its Hartree–Fock orbitals and its dipole in small fields, in PySCF (13 atoms): 201 s on 8 vCPUs (AMD EPYC).", "ωB97X-D3(BJ) single points of a neutral and its cation, with the neutral's Hartree–Fock orbitals and G0W0 levels, in PySCF (13 atoms): 40 s on 4 vCPUs (AMD EPYC)."]}